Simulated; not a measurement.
{"formula": "Sc2Zr4In3C3", "space_group": "C2/c", "property": "Bader charges", "method": {"name": "r²SCAN, with Bader's analysis of the density", "program": "our DFT code", "known_error": "In our tests on over 100 crystals, our DFT code's and VASP's mean charges of an element differed by 0.01 e in the median, and by about 0.3 e at most, in perchlorates, where our DFT code's match a calculation with all the electrons."}, "notes": ["A Bader charge is not an oxidation state: in a salt it's usually smaller, and in an alloy it also counts how the atoms share the space.", "Our own script averages the atoms' charges, and gives any maximum of the density on a bond between two like atoms of a non-metal or metalloid to those atoms.", "Electrons between the atoms, as in an electride, count as an atom's unless the density has a maximum there."], "values": {"mean_charges_e": {"Sc": 1.6, "Zr": 1.62, "In": -0.99, "C": -2.23}, "mean_basin_volumes_Å3": {"Sc": 11.1, "Zr": 14.8, "In": 30.7, "C": 15.9}}, "structure": {"cell": {"a": 10.058, "b": 5.814, "c": 15.492, "beta": 102.55}, "sites": [["Sc", "8f", 0.0536, 0.0816, 0.9173], ["Zr", "8f", 0.1104, 0.4127, 0.0815], ["Zr", "8f", 0.2246, 0.4186, 0.4185], ["In", "4e", 0, 0.5751, 0.25], ["In", "8f", 0.1709, 0.0871, 0.251], ["C", "4c", 0.25, 0.25, 0], ["C", "8f", 0.0854, 0.2559, 0.5]], "relaxed_in": "r²SCAN", "starting_structure": "a calculated one from the Open Quantum Materials Database"}, "ground_state": {"method": "r²SCAN", "program": "our DFT code", "energy_above_hull_meV_per_atom": 48, "magnetic_order": "none"}, "run_times": {"this_property": ["Our DFT code, r²SCAN single point with Bader charges (24 atoms, 200 k-points): 44 s on 16 vCPUs (Intel Xeon)."]}}